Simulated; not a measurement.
{"film": "amorphous In–Ga–Zn oxide (In:Ga:Zn = 3:1:2)", "defect": "one added H", "method": "Plane-wave PAW DFT in VASP 6.6.1, with the potentials In_d, Ga_d_GW, Zn, O and H, at 450 eV, in a periodic amorphous cell of about 72 metal atoms, made self-consistent at the one k-point (¼, ¼, ¼). Each run begins with a rough one in PBEsol, which in a charged cell gives a BRMIX warning, as it starts from neutral atoms. Every run is a single point at a structure that r²SCAN relaxed in our DFT code, in a cell that a learned potential had quenched. A defect's structure is a minimum from a search about one site. It needn't be the lowest there, nor its charge the stable one. The cell has one defect for about 100 O, and a uniform background cancels any charge. Its O are matched to the perfect film's by the least movement, which also names any vacant site, and a distance from the defect is from the nearest of that site and its H. The O K edge is the absorption of X-rays by one O's 1s electron, in the dipole approximation, as the mean of three polarisations. The cell is made self-consistent, without spin, with a whole 1s electron or half of one taken from that O and from the cell, in the meta-GGA r²SCAN or LAK. With that density held, the empty levels are found at four special k-points. A line's energy is its level, plus the cost in total energy of the whole hole in the same functional, plus one constant for each method, which puts crystalline ZnO's highest peak at 537.6 eV, the median of seven published spectra, which span 1.1 eV. Lines are Gaussians, 1 eV wide at half height, and there are no vibrations or excitations of a second electron. Everything is for 528 to 548 eV. The edge is where the cross-section first reaches 0.25 Mb, the mean energy is weighted by it, and a peak is a maximum that stands out by 3% of the highest. An initial-state shift is the depth of r²SCAN's 1s level with no hole, less the mean in the perfect cell. For that, the levels of the half of the atoms that lie furthest from the defect are aligned with the perfect cell's. The O is the hydroxyl's, or at a vacancy the one within 4 Å whose level the vacancy changes most, up or down. It's compared with the O at the same site of the perfect film. A film's spectrum would be the mean over all its O. The initial-state shifts aren't corrected for the charged defect's periodic images or background. In, Ga and Zn count as bonded to O within 2.65, 2.35 and 2.5 Å, and to H within 2.45, 2.2 and 2.25, and H to O within 1.3.", "film's_making": "The film is modelled by 7 cubic, periodic and stoichiometric cells of 168 atoms, with no surface and no hydrogen of their own. A learned potential cooled each from a melt, at 10 K/ps from 1,900 to 700 K, at no pressure. 1 more of this film's cells was dropped for beginning to crystallise. r²SCAN relaxed the cells to zero pressure, though a cube keeps a shear stress of about 1 GPa, and aged them: it put a vacancy (neutral, and +2) or a proton at each O, or a hydride beside each metal atom, relaxed, undid that and relaxed again, and kept any form that was over 0.04 eV lower with no O–O or metal–metal bond. A wider search can still find lower ones. A sputtered or ALD film isn't made so, and its structure may differ.", "known_errors": "At three sites in r²SCAN with a whole hole, a 3×3×3 mesh in place of the four k-points changed the cross-section by 1% on average, and moved the edge and peaks by at most 0.1 eV, though a faint peak can come or go. No larger cell was tried, and no second code has repeated a spectrum.", "lab_check": "Six measured peaks of crystalline β-Ga₂O₃, In₂O₃ and Mg(OH)₂ were compared with our nearest ones. On the scale that we had fixed beforehand, from the highest peaks of ZnO and MgO, r²SCAN's with a whole hole were 1.0 eV off on average, or 30% of the peaks' spacing, which misses our bar of 15%. That matched different peaks of MgO, so after seeing the spectra we set the scale here on ZnO alone. On it the miss is 0.5 eV (15%) with a whole hole in either functional, which is no fresh test. Half a hole does as well on the oxides, but gives no separate first peak in the hydroxide. The heights weren't checked, and we found no measured spectrum of a film like these or of a defect.", "series": "O K edges: added H atoms in amorphous In–Ga–Zn oxide (In:Ga:Zn = 3:1:2)", "cell": {"name": "cell 6, site 90", "atoms_with_no_defect": "In36 Ga12 Zn24 O96", "side_Å": 12.86, "film's_density_g/cm³": 6.19}, "charge": "+1", "hydrogen_is": "a hydroxyl", "atoms_within_4_Å_of_the_defect_or_described_below,_by_their_numbers_in_this_cell,_xyz_in_Å": "H 168: 0.00 0.00 0.00; O 90: 0.88 0.43 0.11; O 133: -1.38 -0.72 -0.91; In 9: 2.44 -0.72 -0.74; In 26: 0.77 2.56 0.32; In 2: -1.24 1.30 -2.05; Zn 63: -0.47 -2.35 -1.61; O 151: -1.16 2.61 -0.51; Ga 40: -2.81 -1.03 0.22; O 141: -2.87 0.30 1.55; O 160: 1.49 -2.45 -1.61; O 162: -0.65 1.56 3.13; O 118: 0.27 1.11 -3.47; O 127: 1.72 2.97 -1.55; O 78: 3.17 -1.89 0.76; Ga 37: -2.03 0.34 3.17; O 112: 2.83 -0.20 -2.81; O 150: 3.88 0.80 -0.55", "about_this_form": ["This form is a minimum in r²SCAN, but not in HSE06. Relaxing it in HSE06 in our DFT code led to another structure, with a move of 0.6 Å. All values here, HSE06's included, are at r²SCAN's structure."], "O": "atom 90", "is": "a hydroxyl's O", "neighbours_(and_how_many_O_each_metal_has)": "In at 2.12 Å (5 O), In at 2.14 Å (5 O); H at 0.981 Å", "from_the_defect_Å": 0.98, "in_the_perfect_film": "In at 2.09 Å (5 O), In at 2.10 Å (5 O), In at 2.15 Å (5 O)", "moved_from_there_Å": 0.55, "initial-state_shift_in_r²SCAN_eV": 0.7, "of_which_the_change_from_the_perfect_film_eV": 0.69, "absorption_in_the_perfect_film": {"cross-section_in_Mb_at_every_0.5_eV_from_528_eV": {"r²SCAN, whole hole": "0.00 0.00 0.00 0.00 0.01 0.05 0.15 0.40 0.78 1.13 1.09 0.74 0.57 0.57 0.64 0.68 0.64 0.60 0.60 0.60 0.68 0.73 0.66 0.56 0.43 0.34 0.30 0.32 0.35 0.35 0.31 0.30 0.29 0.31 0.36 0.42 0.42 0.41 0.40 0.36 0.33", "r²SCAN, half a hole": "0.00 0.00 0.00 0.01 0.04 0.10 0.22 0.40 0.71 1.08 1.10 0.90 0.74 0.74 0.80 0.80 0.74 0.72 0.71 0.77 0.87 0.93 0.88 0.71 0.51 0.43 0.41 0.43 0.43 0.38 0.36 0.34 0.35 0.39 0.45 0.46 0.45 0.44 0.41 0.36 0.35", "LAK, whole hole": "0.00 0.00 0.00 0.00 0.01 0.05 0.18 0.46 0.85 1.16 1.04 0.70 0.55 0.56 0.63 0.66 0.63 0.59 0.58 0.57 0.64 0.68 0.63 0.55 0.43 0.33 0.29 0.30 0.33 0.33 0.30 0.29 0.28 0.30 0.36 0.42 0.43 0.40 0.38 0.36 0.34"}, "peaks_in_eV_(and_Mb)": {"r²SCAN, whole hole": "532.7 (1.18), 535.5 (0.68), 538.4 (0.74), 542.2 (0.36), 545.7 (0.43)", "r²SCAN, half a hole": "532.7 (1.14), 535.2 (0.81), 538.6 (0.93), 545.3 (0.46)", "LAK, whole hole": "532.6 (1.18), 535.4 (0.66), 538.4 (0.68), 542.2 (0.33), 545.8 (0.43)"}, "edge_eV": {"r²SCAN, whole hole": 531.24, "r²SCAN, half a hole": 531.11, "LAK, whole hole": 531.16}, "mean_energy_eV": {"r²SCAN, whole hole": 538.11, "r²SCAN, half a hole": 538.16, "LAK, whole hole": 538.05}}, "absorption_with_the_defect": {"cross-section_in_Mb_at_every_0.5_eV_from_528_eV": {"r²SCAN, whole hole": "0.00 0.00 0.00 0.00 0.00 0.00 0.00 0.00 0.02 0.08 0.21 0.42 0.69 0.83 0.72 0.68 0.71 0.77 0.89 1.09 1.31 1.40 1.13 0.83 0.69 0.61 0.55 0.46 0.40 0.41 0.40 0.38 0.34 0.30 0.28 0.29 0.32 0.39 0.42 0.43 0.41", "r²SCAN, half a hole": "0.00 0.00 0.00 0.00 0.00 0.00 0.00 0.02 0.05 0.12 0.21 0.36 0.57 0.72 0.72 0.62 0.59 0.66 0.73 0.72 0.81 1.10 1.31 1.25 1.11 1.04 0.93 0.74 0.68 0.68 0.60 0.51 0.44 0.40 0.38 0.38 0.42 0.45 0.48 0.48 0.43", "LAK, whole hole": "0.00 0.00 0.00 0.00 0.00 0.00 0.00 0.00 0.02 0.07 0.19 0.40 0.68 0.88 0.83 0.74 0.73 0.74 0.84 1.06 1.26 1.32 1.10 0.80 0.66 0.60 0.55 0.48 0.40 0.40 0.41 0.39 0.35 0.30 0.27 0.27 0.31 0.38 0.42 0.43 0.40"}, "peaks_in_eV_(and_Mb)": {"r²SCAN, whole hole": "534.4 (0.83), 538.4 (1.41)", "r²SCAN, half a hole": "534.7 (0.74), 539.1 (1.32), 547.3 (0.49)", "LAK, whole hole": "534.6 (0.89), 538.4 (1.33)"}, "edge_eV": {"r²SCAN, whole hole": 533.11, "r²SCAN, half a hole": 533.16, "LAK, whole hole": 533.15}, "mean_energy_eV": {"r²SCAN, whole hole": 539.28, "r²SCAN, half a hole": 539.9, "LAK, whole hole": 539.25}}, "change_from_the_perfect_film_eV": {"edge": {"r²SCAN, whole hole": 1.88, "r²SCAN, half a hole": 2.05, "LAK, whole hole": 1.99}, "mean energy": {"r²SCAN, whole hole": 1.17, "r²SCAN, half a hole": 1.74, "LAK, whole hole": 1.2}}, "run_times": ["r²SCAN ground state, with core levels and field gradients, in VASP, 2 runs (168 to 169 atoms): 442 to 914 s each on 16 vCPUs (AMD EPYC, Intel Xeon).", "r²SCAN single point with a core hole, and its absorption at that density, in VASP, 2 runs (168 to 169 atoms): 2,739 to 3,000 s each on 16 vCPUs (AMD EPYC).", "r²SCAN single point with half a core hole, and its absorption at that density, in VASP, 2 runs (168 to 169 atoms): 1,417 to 3,332 s each on 16 vCPUs (AMD EPYC, Intel Xeon).", "LAK single point with a core hole, and its absorption at that density, in VASP, 2 runs (168 to 169 atoms): 1,959 to 2,770 s each on 16 vCPUs (AMD EPYC).", "LAK ground state, with core levels and field gradients, in VASP, 2 runs (168 to 169 atoms): 551 to 592 s each on 16 vCPUs (AMD EPYC)."]}